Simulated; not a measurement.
{"formula": "Mg2InTaO6", "space_group": "R3", "property": "electronic permittivity and Born charges", "method": {"name": "HSE06 perturbation theory, with the ions held, on the structure from r²SCAN", "program": "dft", "known_error": "In our tests of HSE06 on 19 crystals without moments, the electronic permittivity was typically 2% from the measured one, and at worst 35% too low."}, "notes": ["The indices and the reflectance, at normal incidence, hold well below the gap and above the vibrations, and the polarisability is by Clausius and Mossotti's relation. A single permittivity is a mean over directions, and the single index and the reflectance follow from the mean electronic permittivity. The principal indices are listed lowest first, and the birefringence is their spread.", "Tensors have x along a and y in the plane of a and b, and a Born tensor is that of the atom at its site's listed position, with a row for each direction of the field. An element's sites are numbered in the structure's order.", "The structure's stability wasn't tested in HSE06.", "The values leave out spin–orbit coupling.", "The remaining notes are on the crystal's structure and ground state.", "In a wide-gap oxide of Ti, V, Nb, Ta, Mo or W, the gap in r²SCAN is typically 0 to 15% below the measured edge of absorption, by our tests."], "structure": {"cell": {"a": 5.241, "c": 14.131}, "sites": [["Mg", "3a", 0, 0, 0], ["Mg", "3a", 0, 0, 0.5003], ["In", "3a", 0, 0, 0.2135], ["Ta", "3a", 0, 0, 0.7071], ["O", "9b", 0.009, 0.7143, 0.6087], ["O", "9b", 0.0275, 0.3421, 0.7699]], "relaxed_in": "r²SCAN", "starting_structure": "a calculated one, made by putting other elements into a structure from the Materials Project or the Crystallography Open Database and relaxing it with the learned potential PET-OMat"}, "values": {"electronic_permittivity": 3.78, "refractive_index": 1.95, "principal_refractive_indices": [1.93, 1.953, 1.953], "birefringence": 0.023, "reflectance_below_the_gap": 0.103, "electronic_polarisability_Å3_per_formula_unit": 12.9, "electronic_permittivity_tensor": [[3.81, 0, 0], [0, 3.81, 0], [0, 0, 3.72]], "born_charges_e": [{"site": "Mg1", "mean": 2.04, "tensor": [[2.22, -0.14, 0], [0.14, 2.22, 0], [0, 0, 1.66]]}, {"site": "Mg2", "mean": 2.16, "tensor": [[2.06, 0.27, 0], [-0.27, 2.06, 0], [0, 0, 2.35]]}, {"site": "In", "mean": 3.67, "tensor": [[3.62, -0.53, 0], [0.53, 3.62, 0], [0, 0, 3.78]]}, {"site": "Ta", "mean": 6.1, "tensor": [[6.22, 0.64, 0], [-0.64, 6.22, 0], [0, 0, 5.87]]}, {"site": "O1", "mean": -2.29, "tensor": [[-1.93, 0.26, 0.13], [0.39, -2.58, -0.9], [0.09, -0.77, -2.35]]}, {"site": "O2", "mean": -2.37, "tensor": [[-1.84, 0.45, 0.38], [0.47, -3.06, -0.87], [0.49, -1.04, -2.21]]}]}, "ground_state": {"method": "r²SCAN", "program": "dft", "energy_above_hull_meV_per_atom": 21, "magnetic_order": "none"}, "run_times": {"this_property": ["HSE06 single point (10 atoms, 25 k-points): 5 s on 16 vCPUs (AMD EPYC).", "HSE06 DFPT permittivity and Born charges with their ground state (10 atoms, 25 k-points, further k-points of its own for the field's response): 28 s on 16 vCPUs (Intel Xeon).", "Together these used 8.8 vCPU-minutes."]}}